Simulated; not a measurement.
{"formula": "Ti3Co2In", "space_group": "P4/mmm", "property": "magnetic ground state among collinear orders", "method": {"name": "r²SCAN", "program": "dft", "known_error": "On metals of V to Ni other than oxides and halides in our tests, it told rightly whether a magnet has a net moment or is an antiferromagnet in 82 of 96, made strong magnets' net moments 14% too large on average, and gave moments to 13 of 22 that have no magnetic order. Its competing phases and elements may have used any of our builds. Put on one zero, their energies agreed within 0.13 meV per atom in nine of ten, but about one magnetic run in fifty ended in another state."}, "notes": ["The moments are spins alone, and a site's is that within a sphere whose radius is about 0.4 of its atom's shortest bond.", "A label such as Ti1 counts that element's sites, in the structure's order.", "r²SCAN puts the magnetic metals Cr, Fe and Co too low in energy beside many of their compounds, so one that has been made can seem unstable, most of all where that element is among its competing phases.", "Plain r²SCAN's moments in the antiferromagnetic metals that we tested were about right where the measured ones are large, but 1 to 2 μB too high where those are about 2 μB or less. Plain r²SCAN also gives moments, small or large, to many metals that have no magnetic order."], "caution": "Some of these results are doubtful; see the notes after them.", "values": {"magnetic_order": "antiferromagnetic", "kind_of_order_is_decided_in_this_method": false, "net_moment_μB_per_formula_unit": 0.0, "site_moments_μB": {"Ti1": [0.33, -0.33], "Ti2": [0.1, -0.1], "Co": [1.31, -1.31]}, "list_of_orders": [{"order": "parallel spins", "energy_meV_per_magnetic_atom": 0}, {"order": "the ground state's order (spins opposed in none of the Co–Co pairs at 2.95 Å, none at 4.17 Å and all at 7.59 Å)", "energy_meV_per_magnetic_atom": 0.7}, {"order": "spins opposed in 1/5 of the Co–Co pairs at 2.95 Å, half at 4.17 Å and none at 7.59 Å", "energy_meV_per_magnetic_atom": 10.2}, {"order": "spins opposed in 1/5 of the Co–Co pairs at 2.95 Å, half at 4.17 Å and all at 7.59 Å", "energy_meV_per_magnetic_atom": 21}, {"order": "spins opposed in all of the Co–Co pairs at 2.95 Å, none at 4.17 Å and all at 7.59 Å", "energy_meV_per_magnetic_atom": 120}]}, "structure": {"cell": {"a": 2.941, "c": 10.574}, "sites": [["Ti", "1a", 0, 0, 0], ["Ti", "2g", 0, 0, 0.2884], ["Co", "2h", 0.5, 0.5, 0.1393], ["In", "1d", 0.5, 0.5, 0.5]], "relaxed_in": "r²SCAN", "starting_structure": "a guess, made by putting other elements into a known structure and scaling its cell"}, "ground_state": {"method": "r²SCAN", "program": "dft", "energy_above_hull_meV_per_atom": 42}, "notes_on_the_results": {"notes": ["By their coarse meshes of k-points, the list's energies can be several meV off.", "The magnetic order is undecided, since the lowest states are too close to rank with confidence. One of them has a net moment of 2.2 μB per formula unit, and the values are for another. Spins are parallel out to 7.21 Å, and opposed in all of the Co–Co pairs at 7.63 Å and in all at 8.18 Å. The spins form (001) layers 3.0 to 7.6 Å apart, two up and two down.", "This is the lowest state found from 21 collinear starts. The list's distances and energies, per Co, are from rougher runs with fewer k-points, on the structure relaxed from parallel spins. With the two compared states relaxed and with the full k-points, this state lies 1.2 meV per Co below parallel spins. The list leaves out further states, from +51 up."]}}